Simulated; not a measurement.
{"formula": "YPtSi", "space_group": "I4_1md", "property": "plasma frequency and Fermi velocity", "method": {"name": "r²SCAN", "program": "The DFT code and BoltzTraP2 26.3.1", "known_error": "In our tests on 28 metals, its plasma frequencies missed the measured ones by 13% in the median and were mostly too high, most of all in the magnets Fe and FeSn, at 1.7 and 2.6 times the measured."}, "notes": ["BoltzTraP2 interpolated the bands from 387 irreducible k-points. The sums over the Fermi surface are at 300 K, without spin–orbit coupling. The plasma frequency is Drude's, unscreened. All electrons are taken to have one mean free path λ, which isn't calculated. Correlations that make electrons heavier are left out."], "caution": "The crystal's structure or ground state is in some doubt; see the notes after the results.", "values": {"plasma_frequency_eV": 4.37, "rms_fermi_velocity_1e5_m_per_s": 5.34, "resistivity_times_mean_free_path_1e-16_ohm_m2": 14.0, "lowest_plasma_frequency_eV": 3.99, "highest_plasma_frequency_eV": 4.55, "resistivity_times_mean_free_path_along_best_axis_1e-16_ohm_m2": 12.5, "resistivity_times_mean_free_path_along_worst_axis_1e-16_ohm_m2": 18.6}, "structure": {"cell": {"a": 4.105, "c": 14.263}, "sites": [["Y", "4a", 0, 0, 0], ["Pt", "4a", 0, 0, 0.414], ["Si", "4a", 0, 0, 0.581]], "relaxed_in": "r²SCAN", "starting_structure": "a calculated one from the Alexandria database"}, "ground_state": {"method": "r²SCAN", "program": "dft", "energy_above_hull_meV_per_atom": 13, "magnetic_order": "none"}, "notes_on_the_results": {"notes": ["The plasma frequency is 4.55 eV in the ab plane and 3.99 along c, with a root mean square of 4.37. On their own k-mesh, these sums have 0.51 states per eV and atom at the Fermi level.", "The resistivity times λ is 12.5 × 10⁻¹⁶ Ω m² in the ab plane and 18.6 along c, with a harmonic mean of 14.0.", "The remaining notes are on the crystal's structure and ground state.", "The crystal lies 13 meV per atom above another structure of this formula, one built by analogy with a form of YPdSi, in space group Pmmn."]}, "run_times": {"this_property": ["r²SCAN single point with band energies, 2 runs (6 atoms, 400 k-points): 20 s (bands at 65 k-points) and 31 s (bands at 161 k-points) on 4 vCPUs (Intel Xeon).", "r²SCAN single point with band energies, 3 runs (6 atoms, 400 k-points): from 8 s (bands at 387 k-points) to 26 s (bands at 320 k-points) on 16 vCPUs, summing to 51 s.", "BoltzTraP2, band interpolation and Boltzmann transport, 3 runs (6 atoms, 7 bands): from 7 s (161 irreducible k-points) to 9 s (65 irreducible k-points) on 4 vCPUs (Intel Xeon), summing to 23 s.", "Together these used 19 vCPU-minutes."]}}